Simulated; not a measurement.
{"formula": "FrNaTe", "space_group": "P4/nmm", "property": "refractive index and optical absorption", "method": {"name": "r²SCAN+rVV10 by independent particles, moved to HSE06's gap, without excitons, local fields, phonons or spin–orbit coupling", "program": "dft", "known_error": "In our tests on 54 crystals with direct gaps over 1.2 eV, it missed the refractive index measured below the gap by 3% on average, while Abbe numbers were about a quarter too high, and absorption near the edge was often only half the measured."}, "notes": ["If p, d or f levels of Te form a band edge, spin–orbit coupling mixes them, which can shrink the spread between polarisations.", "The onsets share the error of HSE06's gap. In our tests on 150 semiconductors to which it gave 1 to 4 eV, HSE06 missed the measured gap by 0.3 eV on average, and was up to about 1 eV too narrow in ionic ones.", "The remaining notes are on the crystal's structure and ground state.", "Nearly all the compounds of Fr from which the hull is built are copies of like elements' compounds, so a missing competing phase is likelier than usual.", "The gap in r²SCAN+rVV10 is typically 20 to 30% too narrow, by our tests.", "With spin–orbit coupling a gap in r²SCAN+rVV10 is usually too narrow, so it needn't be nearer the real one than the gap without."], "caution": "Some of these results are doubtful; see the notes after them.", "values": {"refractive_index_at_long_wavelengths": 2.11, "electronic_permittivity": 4.45, "refractive_index_at_589_nm": 2.27, "birefringence_at_long_wavelengths": 0.009, "birefringence_at_589_nm": 0.004, "abbe_number": null, "onset_of_direct_absorption_at_1_per_μm_eV": 2.63, "onset_above_band_gap_eV": 0.15, "onset_of_direct_absorption_at_10_per_μm_eV": 3.5, "direct_absorption_at_589_nm_per_μm": 0, "efficiency_of_an_ideal_solar_cell_0.5_μm_thick_by_direct_absorption_percent": 9.3}, "structure": {"origin_choice": 2, "cell": {"a": 5.313, "c": 8.64}, "sites": [["Fr", "2c", 0.25, 0.25, 0.3477], ["Na", "2a", 0.75, 0.25, 0], ["Te", "2c", 0.25, 0.25, 0.8049]], "relaxed_in": "r²SCAN+rVV10", "starting_structure": "a guess, made by putting other elements into another crystal's structure, with its cell estimated from like compounds, by learned potentials and a fit to DFT's volumes"}, "ground_state": {"method": "r²SCAN+rVV10", "program": "dft", "energy_above_hull_meV_per_atom": 0, "magnetic_order": "none"}, "notes_on_the_results": {"notes": ["Every transition is moved up by 0.29 eV, which makes the least direct gap 2.59 eV, as in HSE06. The band gap in HSE06 is 2.48 eV, and without phonons nothing is absorbed between the two.", "The transition across r²SCAN+rVV10's least direct gap, at Γ, is allowed: its Kane energy 2|p|²/m is 5.01 eV, as a mean over polarisations (7.5 across c and 0.00 along c). That is summed over the 2 transitions within about 0.03 eV of the lowest.", "Some polarisation reaches 1 per μm at 2.61 eV, and at 2.77 eV all of them do, a spread of 0.16 eV. By axis, it is first reached at 2.61 eV across c and 2.77 eV along c.", "Up to 10 eV, the mean ε₂, smoothed by 0.1 eV, has a peak of 8.1 at 5.3 eV.", "The mean index rises by 0.1830 from 656 to 486 nm, for an Abbe number of 6.9, which doesn't count, since the crystal absorbs at or near those wavelengths.", "Sunlight (AM1.5G) offers 6.5 mA/cm² above the band gap of 2.48 eV, of which a film 500 nm thick on a mirror, with no reflection at its front, absorbs 4.7 by direct transitions. With only the radiative loss of a perfect absorber with that gap, a film's efficiency would be 9.3%.", "Spin–orbit coupling, which is left out, narrows the least direct gap by 0.30 eV, and may move the onsets by as much. A solar cell's efficiency could be far from this one."]}, "run_times": {"this_property": ["HSE06 single point with band energies (6 atoms, 75 k-points, bands at 5 k-points): 17 s on 16 vCPUs (Intel Xeon).", "r²SCAN+rVV10 single point with independent-particle optics, 2 runs (6 atoms, 64 k-points): 39 s (1 k-point for the optics, 14 empty bands) and 3.3 min (42 empty bands, k·p interpolation between the k-points) on 4 vCPUs (Intel Xeon).", "Together these used 20 vCPU-minutes."]}}